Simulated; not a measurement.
{"formula": "CeTe3", "space_group": "Cmcm", "property": "relaxed structure and ground state", "method": {"name": "vdW-DF-cx", "program": "VASP 6.6.1", "in_general": "The crystal is relaxed with density functional theory in VASP, a plane-wave PAW code, using vdW-DF-cx, a nonlocal van der Waals functional, with spin. DFT starts from a learned potential's guess (PET-MAD or PET-OMat) where that lies near the starting structure, and from the starting structure too where the guess goes far. A few collinear magnetic orders are tried wherever a moment survives, and the relaxation keeps the starting symmetry unless such an order lowers it. All this is at 0 K, for perfectly ordered crystals, without zero-point energy, spin–orbit coupling or a Hubbard U. VASP gives the energies, forces and stresses, and our own optimiser moves the atoms and the cell, with the stress corrected for the finite cutoff.", "caveats": ["A partly filled f shell can have several states, which VASP didn't search, so this one may not be the lowest. We haven't tested this functional against measurements on such crystals.", "The ground state's runs didn't search the filling of the open d or f shell, so a state of lower energy, perhaps with a gap, may have been missed."]}, "notes": ["Ce's 4f electrons are in the valence. Functionals often place such levels poorly, and we haven't tested vdW-DF-cx on them.", "A partly filled f shell can have several states, which VASP didn't search, so this one may not be the lowest. We haven't tested this functional against measurements on such crystals."], "structure": {"cell": {"a": 4.383, "b": 25.014, "c": 4.384}, "sites": [["Ce", "4c", 0, 0.1671, 0.25], ["Te", "4c", 0, 0.2968, 0.25], ["Te", "4c", 0, 0.5709, 0.25], ["Te", "4c", 0, 0.9294, 0.25]], "relaxed_in": "vdW-DF-cx", "starting_structure": "a calculated one from the Materials Project", "before_relaxation": {"space_group": "Cmcm", "cell": {"a": 4.391, "b": 26.255, "c": 4.393}, "sites": [["Ce", "4c", 0, 0.1689, 0.25], ["Te", "4c", 0, 0.2951, 0.25], ["Te", "4c", 0, 0.5741, 0.25], ["Te", "4c", 0, 0.9261, 0.25]]}}, "values": {"volume_Å3_per_atom": 30.04, "density_g_per_cm3": 7.23, "formation_energy_eV_per_atom": -0.981, "band_gap_eV": 0.0, "magnetic_order": "ferromagnetic", "net_spin_moment_μB_per_formula_unit": 0.58, "largest_atomic_spin_moment_μB": 0.63}, "notes_on_the_results": {"notes": ["Relaxed CeTe₃: space group Cmcm, 8 atoms in the primitive cell, 30.04 Å³ per atom, 7.23 g/cm³", "Neighbours: Ce has 9 Te (4 at 3.23, 3 at 3.25 and 2 at 3.26 Å). Te1 has 5 Ce (4 at 3.23 and 1 at 3.25 Å). Te2 has 4 Te at 3.10 Å and 2 Ce at 3.25 Å. Te3 has 4 Te at 3.10 Å and 2 Ce at 3.26 Å.", "The strongest bonds, judged by their lengths, form layers, and the shortest contact between those is Te–Te at 4.16 Å.", "Formation energy: −0.981 eV per atom, from fcc Ce (space group Fm-3m) and trigonal Te (space group P3_121).", "Magnetism: undecided, since the lowest states are too close to rank with confidence. One has opposed spins and no net moment, and the results here are for another, which is ferromagnetic, with a net moment of 0.58 μB per formula unit (μ₀M = 0.056 T). The pairs that Te bridges at over 140° are Ce–Te–Ce at 6.20 Å (147°). The moments within atomic spheres, whose radii are about 0.4 of each atom's shortest bond and so grow with it, are Ce 0.63, Te1 −0.04 μB.", "No state is clearly lower than this one, of those found from ten collinear starts. On the structure to which parallel spins first relaxed, rougher runs with fewer k-points give the states these energies in meV per Ce, by the share of Ce–Ce pairs that are opposed: all at 4.31 Å, all at 4.42 Å, half at 5.17 Å, none at 6.18 Å and half at 8.65 Å, −6.7; none at 4.31 Å, none at 4.42 Å, all at 5.17 Å, none at 6.18 Å and none at 8.65 Å, −2.0; none at 4.31 Å, none at 4.42 Å, all at 5.17 Å, none at 6.18 Å and all at 8.65 Å, −1.8; none at 4.31 Å, none at 4.42 Å, none at 5.17 Å, none at 6.18 Å and all at 8.65 Å, 0.0; parallel, 0; none at 4.31 Å, all at 4.42 Å, half at 5.17 Å, all at 6.18 Å and none at 8.65 Å, +17.8. With each relaxed and with the full k-points, the best other state lies 1.5 meV per Ce lower. That is within these runs' error, and here parallel spins are shown. The list leaves out further states, from +6.2 up.", "Band gap (vdW-DF-cx): none, so it is a metal. The density of states at the Fermi level, averaged over about 0.1 eV, is 1.77 per eV per atom. Its spin polarisation is 83%, in favour of the majority spin."]}, "run_times": {"this_calculation": ["VASP, vdW-DF-cx single point, 8 runs (8 atoms, light settings): from 61 s (96 k-points) to 9.9 min (100 k-points, spin-polarised) on 16 vCPUs, summing to 25 min.", "VASP, vdW-DF-cx single point, 7 runs (spin-polarised, light settings): from 2.1 min (16 atoms, 48 k-points) to 47 min (32 atoms, 96 k-points) on 32 vCPUs, summing to 71 min.", "The learned potential PET-OMat, finite-difference Hessian to precondition DFT's relaxation, 5 runs: from 7 s (8 atoms) to 12 s (16 atoms) on 4 vCPUs, summing to 47 s.", "VASP, vdW-DF-cx relaxation, 3 runs (8 atoms, spin-polarised): from 15 min (196 k-points, 4 steps) to 29 min (96 k-points, 7 steps) on 16 vCPUs, summing to 64 min.", "VASP, vdW-DF-cx relaxation, 2 runs (16 atoms, spin-polarised, 4 steps): 32 min (98 k-points) and 47 min (120 k-points) on 32 vCPUs (AMD EPYC).", "VASP, vdW-DF-cx single point with band energies (8 atoms, 196 k-points, bands at 123 k-points, spin-polarised): 5.0 min on 16 vCPUs (Intel Xeon).", "Together these used 106 vCPU-hours."]}}